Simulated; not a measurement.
{"formula": "Ba5SrO6", "space_group": "C2/m", "property": "barrier to an ion's migration", "of": {"ion": "Ba", "charge": 2, "mechanism": "interstitial", "path": "the easiest"}, "method": {"name": "HSE06 in a supercell, on paths from nudged elastic bands in the learned potential PET-MAD", "program": "The DFT code, with UPET 0.3.1 and ASE 3.30 for the paths", "known_error": "In our tests on 21 barriers of charged defects in insulators, nearly all of them vacancies, HSE06 missed the measured one by 0.16 eV on average and was too low in 17, where r²SCAN missed by 0.13 eV."}, "notes": ["The barrier is the least energy, above the lowest form of one isolated interstitial, at which the hops that were found join into an endless path. The energy to make the interstitial, its binding to other defects, and zero-point motion are left out.", "The supercell has 60 atoms and repeats every 11.0 Å, with the crystal's lattice held. The interstitial is made by adding Ba²⁺, against a uniform background charge, so no polaron goes with it. The lattice is r²SCAN's, and HSE06's own could give another barrier. The potential has no notion of charge, so its own energies may be those of another charge.", "The potential's own figures, the hops' lengths and the size corrections come from structures that the learned potential PET-MAD relaxed and DFT didn't. The potential was trained on r²SCAN, and has no notion of charge.", "Each energy has its own size correction, for the strain between the defect and its periodic copies, which the potential finds in a cell of 300 atoms. By a sum over point charges, the charge's interaction with its copies makes the barrier too high by about 0.4 eV divided by the static permittivity, which wasn't calculated.", "HSE06 samples the supercell's whole zone with one special k-point.", "The search follows a limited number of forms and hops, and can miss a lower path.", "Fixed settings of the search for hops, unless a run says otherwise: BFGS relaxes the defect's forms to 0.015 eV/Å or for 150 steps, whichever comes first. Each hop is first relaxed halfway along, in up to 5 of the roomiest ways past the atoms in between. Only hops that may bear on a barrier, and a few more, get a band, by one of those ways. Another way gets one only if its middle lies below that band's top, so a lower way can be missed. A band starts with 5 to 9 images between its ends, and has springs of 1 eV/Å² and the improved tangent. FIRE moves it to 0.3 eV/Å or for 25 steps, and then, with its top image climbing and looser limits for the others, to 0.04 eV/Å or for 80 steps. A band that passes a resting place is split there. A top image that hasn't settled is then moved on its own, by BFGS. A hop is given up if its ends relax to other places, if over 0.12 eV/Å is left on its top image, or if an atom jumps over 2.2 Å between images. In a larger cell BFGS relaxes each form and saddle to 0.01 eV/Å or for 110 steps, with a saddle kept from moving along its unstable mode, or along its band if none is found. It counts as lost there if its fastest atom's distance to one of its 4 nearest neighbours changes by over 0.3 Å. Any band still running 120 minutes into the search is stopped, and so is any relaxation at 180 minutes.", "Fixed settings of the denser bands in PET-MAD: up to 12 hops that still have no saddle, and may decide the easiest path or the barrier that was asked for, get such bands from two starts, and keep the lower. Those have 7 to 35 images between their ends, whatever number the run has set, and springs of 5 eV/Å². FIRE moves them whole for up to 250 steps, and only then do their top images climb, by BFGS. They are given up 220 minutes into the search, and in this potential the search's other two limits on time are 180 minutes longer than usual.", "Fixed settings of DFT's correction of a hop: it takes up to 10 quasi-Newton steps, which start from the potential's force constants and move no atom over 0.2 Å. They end once the next is predicted to change the energy by under 0.02 eV, or 0.06 after the last that is allowed, and that change is added. A saddle whose first forces reach 0.15 eV/Å (rms) is also tested by a step off it, if any step is left. HSE06 takes its own such steps after the semilocal functional's, from that one's geometry and force constants wherever it has settled the cell.", "The remaining notes are on the crystal's structure and ground state.", "The gap in r²SCAN is typically 20 to 30% too narrow, by our tests."], "structure": {"cell": {"a": 6.717, "b": 11.636, "c": 6.706, "beta": 109.49}, "sites": [["Ba", "2a", 0, 0, 0], ["Ba", "4g", 0, 0.3355, 0], ["Ba", "4h", 0, 0.1672, 0.5], ["Sr", "2d", 0, 0.5, 0.5], ["O", "4i", 0.2611, 0, 0.7452], ["O", "8j", 0.2415, 0.3398, 0.7439]], "relaxed_in": "r²SCAN", "starting_structure": "a calculated one from the Alexandria database"}, "values": {"barrier_eV": 0.55, "path_crosses_the_crystal": "along [101]", "hops_calculated_in_DFT": [{"between": "form B and form B", "atoms_move_by_Å": [2.29, 2.29], "saddle_above_the_lowest_form_eV": 0.5}, {"between": "form B and form B", "atoms_move_by_Å": [2.32, 2.32], "saddle_above_the_lowest_form_eV": 0.55}], "energy_above_the_lowest_form_eV": {"the form that turned up along a path": 0.0, "form B": 0.47}, "neighbours_of_the_ion_that_moves_farthest": {"at_the_limiting_saddle": "4 O at 2.41 to 2.69 Å and 1 Sr at 3.11 Å", "nearest_other_atom_there": "Ba at 3.16 Å", "nearest_O_there_had_they_not_moved": "2.18 to 3.12 Å"}, "size_correction_in_the_barrier_eV": -0.03, "by_the_learned_potential_alone": {"barrier_eV": 0.66, "energies_along_the_limiting_hop_without_size_correction_eV": [0.52, 0.59, 0.67, 0.69, 0.67, 0.59, 0.52], "limiting_hop_bows_by_Å": 0.0}}, "ground_state": {"method": "r²SCAN", "program": "dft", "energy_above_hull_meV_per_atom": 13, "magnetic_order": "none"}, "notes_on_the_results": {"notes": ["As the potential relaxes it, without DFT, the interstitial can rest in several forms. The lowest turned up only along one of the paths, and is at (0.40, 0.00, 0.47), with 3 O at 2.51 Å and 1 Sr at 2.99 Å (1 atom of Sr has moved 2.3 Å). Form A, which is 0.48 eV higher, is at (0.13, 0.00, 0.37), with 4 O at 2.42 to 2.46 Å, 1 Sr at 2.97 Å and 3 Ba at 3.04 Å. Form B, which is 0.51 eV higher, is at (0.14, 0.33, 0.37), with 4 O at 2.44 Å, 1 Sr at 2.96 Å and 3 Ba at 3.04 Å. Form C, which is 0.69 eV higher, is at (0.13, 0.50, 0.86), with 4 O at 2.41 to 2.47 Å, 1 Sr at 2.96 Å and 3 Ba at 3.04 Å. Form D, which is 0.80 eV higher, is at (0.14, 0.16, 0.86), with 4 O at 2.43 to 2.49 Å and 4 Ba at 3.02 to 3.05 Å.", "For comparison, r²SCAN by the DFT code puts the limiting saddle 0.60 eV above the same form of the interstitial, with the same correction for the cell's size, where HSE06 has 0.55. r²SCAN's forces were already small for the interstitial, which it left as the potential had relaxed it.", "On the interstitial as the potential had relaxed it, HSE06 found forces of 0.09 eV/Å (rms), and took 1 step, which moved atoms by up to 0.04 Å. On the saddle as r²SCAN had relaxed it, HSE06 found forces of 0.05 eV/Å (rms), for which the change from relaxing, under 0.02 eV, was only estimated.", "Of 40 candidate hops, the potential has a finished band for 30. With no correction for the cell's size, it has the limiting hop's top at 0.69 eV. The lowest hops that this calculation left to the potential are one from form A to form A, in which 2 atoms move together, by 2.32 and 2.32 Å, with its top at 0.66 eV; one from form C to form C, in which 2 atoms move together, by 2.34 and 2.34 Å, at 0.81 eV; one from form D to form D, in which 2 atoms move together, by 2.26 and 2.26 Å, at 0.88 eV. Those with no finished band include one from form D to form D, of 2.85 Å, whose roughly relaxed middle lies at 1.71 eV.", "In the supercell the potential has 0.69 eV for the saddle that limits its own easiest path, and on the same structures, with no atom moved, a second potential, PET-OMat, has 0.81 eV."]}, "run_times": {"this_property": ["HSE06 single point, 6 runs: from 15 s (12 atoms, 3×3×3 k-mesh) to 1.7 min (61 atoms, 1 k-point, charged cell) on 16 vCPUs, summing to 7.0 min.", "r²SCAN single point (12 atoms, 3×3×3 k-mesh): 3 s on 4 vCPUs (AMD EPYC 9R45).", "The learned potential PET-MAD, relaxations and nudged elastic bands for an interstitial's hops, then single points of the smaller cell in PET-OMat (61 atoms, at least 30 paths, minima and saddles relaxed again with 301 atoms): 75 min on 16 vCPUs (AMD EPYC).", "The learned potential PET-MAD, finite-difference Hessian to precondition DFT's steps, 4 runs (61 atoms): 35 to 52 s each on 4 vCPUs, summing to 3.1 min.", "r²SCAN single point, 7 runs (61 atoms, 1 k-point, charged cell): 12 to 58 s each on 4 vCPUs, summing to 4.2 min.", "Together these used 22 vCPU-hours."]}}